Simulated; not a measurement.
{"formula": "Ba2Rh3", "space_group": "P-3m1", "property": "plasma frequency and Fermi velocity", "method": {"name": "r²SCAN+rVV10", "program": "The DFT code and BoltzTraP2 26.3.1", "known_error": "In our tests on 28 metals, its plasma frequencies missed the measured ones by 13% in the median and were mostly too high, most of all in the magnets Fe and FeSn, at 1.7 and 2.6 times the measured."}, "notes": ["BoltzTraP2 interpolated the bands from 414 irreducible k-points. The sums over the Fermi surface are at 300 K, without spin–orbit coupling. The plasma frequency is Drude's, unscreened. All electrons are taken to have one mean free path λ, which isn't calculated. Correlations that make electrons heavier are left out.", "These are the figures of the magnetic order that is given, and can change much with that order.", "The remaining notes are on the crystal's structure and ground state.", "r²SCAN+rVV10 can give a metal moments that are too large, or that the real one lacks, and can choose the wrong order."], "structure": {"cell": {"a": 4.452, "c": 9.088}, "sites": [["Ba", "2d", "1/3", "2/3", 0.2692], ["Rh", "1a", 0, 0, 0], ["Rh", "2d", "1/3", "2/3", 0.9552]], "relaxed_in": "r²SCAN+rVV10", "starting_structure": "a calculated one from the Alexandria database"}, "values": {"plasma_frequency_eV": 2.69, "rms_fermi_velocity_1e5_m_per_s": 2.28, "resistivity_times_mean_free_path_1e-16_ohm_m2": 21.6, "lowest_plasma_frequency_eV": 1.3, "highest_plasma_frequency_eV": 3.16, "resistivity_times_mean_free_path_along_best_axis_1e-16_ohm_m2": 15.5, "resistivity_times_mean_free_path_along_worst_axis_1e-16_ohm_m2": 94.9, "spin_polarisation_of_current_percent": 42}, "ground_state": {"method": "r²SCAN+rVV10", "program": "dft", "energy_above_hull_meV_per_atom": 67, "magnetic_order": "ferromagnetic"}, "notes_on_the_results": {"notes": ["The plasma frequency is 3.16 eV in the ab plane and 1.30 along c, with a root mean square of 2.69.", "The resistivity times λ is 15.5 × 10⁻¹⁶ Ω m² in the ab plane and 94.9 along c, with a harmonic mean of 21.6.", "The mean plasma frequency is 2.27 eV for the majority spin and 1.44 eV for the minority spin, which add in squares. In these sums the two spins have 0.30 and 1.36 states per eV and atom, with root-mean-square velocities of 4.51 and 1.35 × 10⁵ m/s. With one relaxation time, the current's spin polarisation is 42%, in favour of the majority spin.", "The remaining notes are on the crystal's structure and ground state.", "The crystal lies 67 meV per atom above another structure of this formula, one from OQMD in space group Cmce."]}, "run_times": {"this_property": ["r²SCAN+rVV10 single point with band energies, 5 runs (5 atoms, 726 k-points, spin-polarised): from 10 s (bands at 60 k-points) to 36 s (bands at 320 k-points) on 16 vCPUs, summing to 1.8 min.", "BoltzTraP2, band interpolation and Boltzmann transport, 3 runs (5 atoms, 13 bands): from 6 s (60 irreducible k-points) to 7 s (192 irreducible k-points) on 4 vCPUs (Intel Xeon), summing to 19 s.", "Together these used 30 vCPU-minutes."]}}